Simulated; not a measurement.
{"formula": "YIrSi2", "space_group": "Immm", "property": "surface energy and work function", "of": {"face": "(1 0 0)", "termination": "YIrSi2, with YIrSi2 at 2.09 Å beneath it as cut"}, "method": {"name": "r²SCAN on a slab", "program": "our DFT code", "known_error": "In our r²SCAN tests, work functions were 0.2 eV too low on average and up to 0.7 (37 faces of 16 crystals), and five elements' mean surface energies within 21% of measurement; compounds' are untested."}, "notes": ["The surface stress is rough: in our test on one face of a metal, it went from 0.8 to 1.9 N/m with the mesh and the thickness.", "The cut breaks 20.7 Y–Si (2.88 to 3.28 Å), 11.8 Y–Ir (3.10 to 3.16 Å) and 5.9 Ir–Si (2.40 Å) bonds per nm², for the two new faces together.", "The slab is bare and stoichiometric. A learned potential (PET-OMat) chose its cut and starting positions, from which r²SCAN relaxed it. A reconstruction may have been missed, and no other thickness was tried.", "The values leave out spin–orbit coupling."], "structure": {"cell": {"a": 4.182, "b": 8.602, "c": 15.744}, "sites": [["Y", "4g", 0, 0.2431, 0], ["Y", "4i", 0, 0, 0.2058], ["Ir", "8l", 0, 0.2474, 0.3545], ["Si", "4i", 0, 0, 0.4226], ["Si", "4j", 0.5, 0, 0.0752], ["Si", "8l", 0, 0.3452, 0.201]], "relaxed_in": "r²SCAN", "starting_structure": "a calculated one, made by putting other elements into a structure from the Materials Project or the Crystallography Open Database and relaxing it with the learned potential PET-OMat", "slab": {"atoms": 80, "thickness_A": 10.5, "surface_cell": {"a": 8.6, "b": 15.74, "gamma": 90.0}}}, "values": {"surface_energy_J_per_m2": 1.79, "work_function_eV": 4.33, "tensile_surface_stress_averaged_over_directions_N_per_m": 2.1, "outer_atoms_move_out_from_slab_middle_A": {"Si": 0.1, "Y": {"least": -0.27, "greatest": 0.05}, "Ir": -0.12}}, "ground_state": {"method": "r²SCAN", "program": "our DFT code", "energy_above_hull_meV_per_atom": 18, "magnetic_order": "none"}, "notes_on_the_results": {"notes": ["The remaining notes are on the crystal's structure and ground state.", "An estimate puts this formula's other structure higher. It rests on a stored DFT result in ABINIT's r²SCAN, shifted by a fit to the scale of our DFT code's r²SCAN. Only the shift depends on a structure that a learned potential relaxed."]}, "run_times": {"this_property": ["The learned potential PET-OMat, first guess at the structure, which DFT may not use (16 atoms): 13 s on 4 vCPUs (AMD EPYC).", "The learned potential PET-OMat, screening and relaxations of candidate slabs, 3 runs (at most 112 atoms): from 30 s (1 face) to 5.4 min (14 faces) on 16 vCPUs, summing to 6.8 min.", "Our DFT code, r²SCAN relaxation in a fixed cell (64 atoms, 25 k-points, cell with vacuum, 6 steps): 6 s on one H100 GPU.", "Our DFT code, r²SCAN relaxation in a fixed cell, 3 runs (cell with vacuum): from 40 s (64 atoms, 25 k-points, 7 steps) to 2.2 min (80 atoms, 15 k-points, 7 steps) on 16 vCPUs, summing to 3.6 min.", "Our DFT code, r²SCAN single point (64 atoms, 49 k-points, cell with vacuum): 4 s on one H100 GPU.", "Our DFT code, r²SCAN single point (16 atoms, 980 k-points): 76 s on 4 vCPUs (AMD EPYC 9R45).", "Our DFT code, r²SCAN single point, 6 runs: from 42 s (80 atoms, 28 k-points, cell with vacuum) to 2.5 min (16 atoms, 868 k-points) on 16 vCPUs, summing to 8.1 min.", "Together these used 5.0 vCPU-hours and 10 s of an H100.", "These runs were for 4 cuts of its faces together."]}}